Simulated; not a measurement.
{"material": "amorphous SiO₂/largely crystalline HfO₂ with an oxide layer of 75% Sn and 25% Al", "family": "dipole layers between amorphous silica and largely crystalline hafnia", "design": {"dopant": "Sn", "codopant": "Al", "share": 25}, "added_cations_1e14_per_cm2": {"Al": 1.81, "Sn": 5.44}, "method": "Learned potentials made this structure. NEP89 quenched the two films, and PET-MAD relaxed them, and then, with every mass set to 25 u, melted the middle of the stack at 5000 K, held it at 3200 K for 4.5 ps, cooled it to 1400 K in 9 ps and then to 100 K, and relaxed it. r²SCAN at 500 eV (PAW, Γ point, dipole correction) then relaxed it for up to 12 steps, towards 0.12 eV/Å. Atoms tagged 0 stayed where the potentials put them, and those tagged 2 moved as one body. The undoped stacks' and crystalline oxides' values were calculated beforehand in the DFT code, with the same PAW files. A threshold shift is the vacuum step of a blank, which is the same stack with a layer of HfO₂, less this stack's.", "check_against_measurements": "This method missed its check: for six elements, differences between mean shifts were 0.32 V off, where 0.25 was allowed and predicting no change gives 0.44. That supports a large change's direction, and not its size. The other quantities are unchecked. Measured with Al alone, in other stacks: +40 mV for each 10¹⁴/cm² (Suarez-Segovia et al., IEEE Electron Device Letters), and +0.12 V for 0.56 nm of its oxide (Zheng et al., IEEE Transactions on Electron Devices, 2022). No measured shift was compared for Sn.", "limits": "There is no silicon channel, gate metal or fixed charge, and the layer was put at the interface by hand. The potentials have no explicit long-range electrostatics. PET-MAD's energies favour large dipoles more than r²SCAN's do, so it probably exaggerates differences between layers. The slab's free faces can set its gap. The melt's height is fixed by an assumed volume for each oxide, which the added thickness mostly repeats.", "note": "This is one small glass. Its step scatters from glass to glass by 0.6 to 1.2 V, depending on the layer, so only the mean of many is a prediction. A state's shares are as the DFT code divides it among the atoms, and another division would give other shares.", "zero_of_the_shifts": "The blank only adds HfO₂ to HfO₂, which should shift nothing, yet its vacuum step lies 0.26 ± 0.05 V from that of the stack with no layer, for an unknown cause. So the zero of these shifts is unsure by about that much, and those from the blank were mostly more negative than the measured ones.", "threshold_shift_of_all_cells_V": {"mean": 0.015, "standard_error": 0.067, "cells": 117, "mean_from_the_stack_with_no_layer": 0.282}, "r2SCAN": {"vacuum_step_hafnia_less_silica_eV": -3.718, "slab_gap_eV": 2.348, "highest_filled_state_shares": {"Si": 0.03, "O": 0.96, "Hf": 0.0, "Al": 0.0, "Sn": 0.0}, "lowest_empty_state_shares": {"Si": 0.02, "O": 0.55, "Hf": 0.16, "Al": 0.01, "Sn": 0.27}, "threshold_shift_V": 1.696, "largest_force_left_eV_per_angstrom": 0.144, "dopants": {"Al": {"effective_coordination_number": 3.93, "oxygen_bond_angstrom": 1.783, "share_of_its_oxygens_on_Si": 0.38, "share_of_its_oxygens_on_Hf": 0.38}, "Sn": {"effective_coordination_number": 4.75, "oxygen_bond_angstrom": 2.018, "share_of_its_oxygens_on_Si": 0.46, "share_of_its_oxygens_on_Hf": 0.54}}, "Si_O_Si_bridges": 40, "oxygens_on_one_Si": 16, "O_O_bonds": 0}, "structure_from_the_learned_potentials": {"cell_angstrom": [10.5, 10.5, 29.0], "elements": "Si O Si O Si O Si Si O O O Si O Si O O O Si O O O O Si O Si O O O O Si O O O O O O Si Si Si Si Si O O O O O Si O O O O O O O O O Si O O O Si Si O O O Si O Si O O Si Si O O Hf Hf O O Hf O Hf O O O O Hf Hf O Hf O Hf O O Hf O O O O O Hf O Hf O O O O Hf O O O O Hf O O Hf O O Hf Hf O O Hf O Hf Hf O Hf O O O Hf O O O Hf O O O O O O Hf Hf O O Al O Sn O Sn Sn Sn O Sn O Sn O Al O O O O O O O O O", "tags": "01010000111111011111110110011001001011101000011110000010000101001101001012122112212112211222111221112121111122121111221112221212122122122212122211111111111111111111111", "positions_angstrom": [[3.743, 9.258, 7.187], [4.381, 0.973, 10.817], [0.996, 9.025, 6.345], [3.712, 3.24, 10.98], [5.669, 6.847, 7.353], [3.729, 0.395, 7.4], [1.188, 6.043, 6.026], [9.689, 3.949, 5.795], [8.26, 9.256, 12.502], [2.141, 6.506, 14.653], [2.738, 6.161, 11.72], [8.724, 1.359, 9.238], [1.117, 7.465, 10.018], [3.627, 1.916, 12.003], [6.398, 7.084, 8.778], [7.79, 4.995, 16.374], [6.951, 4.721, 20.032], [8.884, 6.176, 16.376], [0.232, 4.739, 9.919], [8.884, 0.224, 10.368], [10.29, 5.745, 15.663], [4.413, 2.163, 13.35], [3.985, 4.706, 6.147], [6.741, 2.536, 14.554], [2.87, 3.668, 16.392], [5.349, 4.508, 5.222], [6.988, 3.467, 7.055], [8.764, 2.801, 9.988], [2.435, 9.252, 12.791], [10.188, 5.199, 8.46], [9.614, 4.097, 7.422], [2.156, 1.293, 12.212], [8.946, 6.193, 8.745], [3.477, 3.138, 6.386], [0.613, 4.94, 13.084], [4.702, 2.614, 8.468], [8.071, 2.683, 13.511], [8.399, 7.661, 12.258], [4.792, 2.384, 10.066], [4.295, 1.884, 7.083], [7.561, 3.567, 10.771], [2.595, 9.152, 6.038], [4.532, 5.652, 7.398], [8.241, 4.316, 5.089], [0.747, 9.041, 7.956], [6.282, 2.647, 10.588], [0.975, 5.279, 14.582], [7.815, 7.45, 10.781], [9.916, 7.149, 12.309], [8.18, 1.117, 6.051], [0.695, 7.567, 5.679], [9.844, 1.242, 8.06], [0.072, 10.287, 5.857], [0.232, 5.026, 5.208], [1.72, 9.982, 10.283], [2.716, 5.594, 5.622], [6.854, 4.629, 5.904], [5.634, 1.477, 6.271], [7.288, 1.22, 8.462], [7.891, 3.786, 12.345], [9.772, 1.103, 6.409], [9.036, 0.055, 11.982], [5.046, 8.304, 6.85], [3.22, 8.6, 8.58], [7.175, 4.984, 10.154], [7.606, 6.422, 9.595], [6.85, 6.189, 6.414], [1.7, 8.717, 9.248], [0.929, 5.877, 7.637], [10.278, 2.436, 5.611], [1.608, 10.314, 11.86], [7.044, 1.832, 6.966], [4.625, 7.369, 14.294], [3.082, 3.057, 21.898], [5.471, 1.365, 18.492], [1.833, 6.548, 23.484], [5.936, 4.803, 23.908], [4.271, 4.942, 20.195], [2.775, 10.136, 19.796], [0.686, 4.799, 23.911], [1.833, 3.051, 23.484], [4.148, 1.254, 20.27], [8.331, 3.05, 21.899], [6.73, 9.972, 18.112], [6.939, 1.322, 19.891], [9.745, 8.299, 22.38], [7.083, 3.051, 23.485], [4.099, 6.702, 18.26], [2.857, 3.043, 19.792], [0.688, 8.299, 23.905], [4.495, 8.303, 22.38], [5.61, 10.052, 22.095], [1.717, 4.754, 20.122], [5.482, 4.841, 18.543], [2.507, 8.55, 16.43], [0.688, 1.301, 23.907], [8.33, 6.554, 21.898], [9.44, 1.265, 20.131], [4.291, 10.474, 14.976], [5.545, 8.285, 18.557], [3.129, 4.804, 23.856], [8.044, 6.492, 19.813], [0.359, 6.547, 22.095], [3.983, 4.891, 16.535], [4.231, 8.425, 20.17], [1.706, 8.258, 20.132], [8.105, 10.063, 19.78], [9.511, 8.136, 20.219], [0.361, 3.051, 22.094], [3.079, 10.05, 21.897], [9.408, 9.77, 18.248], [9.746, 4.799, 22.381], [3.615, 2.279, 16.037], [4.405, 3.057, 18.501], [0.043, 1.049, 18.03], [9.369, 6.381, 18.033], [8.38, 1.304, 23.856], [1.832, 10.049, 23.482], [3.648, 6.994, 16.154], [0.08, 10.347, 12.354], [9.71, 3.174, 18.197], [9.746, 1.302, 22.381], [5.937, 1.301, 23.91], [7.081, 6.552, 23.483], [8.2, 3.034, 19.748], [3.13, 8.301, 23.855], [0.3, 8.234, 18.665], [3.13, 1.303, 23.85], [7.0, 8.328, 20.04], [8.377, 4.802, 23.853], [4.495, 4.802, 22.381], [9.477, 4.848, 20.197], [8.381, 8.302, 23.856], [8.33, 10.053, 21.899], [2.817, 6.557, 19.834], [5.609, 3.052, 22.096], [3.08, 6.552, 21.898], [5.938, 8.304, 23.907], [1.64, 1.494, 19.544], [0.357, 10.05, 22.094], [7.162, 9.881, 14.995], [4.498, 1.301, 22.379], [7.084, 10.052, 23.485], [5.609, 6.553, 22.093], [1.395, 6.506, 18.253], [5.004, 1.632, 14.903], [1.738, 4.052, 15.313], [0.367, 4.783, 18.591], [6.61, 6.551, 18.371], [6.62, 8.044, 14.834], [7.934, 3.021, 16.236], [0.757, 6.002, 11.343], [1.982, 3.629, 17.828], [2.867, 0.022, 16.257], [8.65, 1.232, 16.898], [3.078, 7.458, 13.059], [1.163, 0.997, 16.439], [7.306, 0.119, 16.505], [1.336, 9.899, 18.378], [5.982, 1.331, 16.534], [8.392, 1.302, 12.764], [6.892, 3.194, 18.072], [9.153, 3.105, 14.647], [7.35, 7.017, 13.337], [4.026, 10.316, 18.126], [8.246, 7.569, 15.989], [5.416, 7.985, 16.51]]}, "structure_after_r2SCAN": {"cell_angstrom": [10.5, 10.5, 29.0], "elements": "Si O Si O Si O Si Si O O O Si O Si O O O Si O O O O Si O Si O O O O Si O O O O O O Si Si Si Si Si O O O O O Si O O O O O O O O O Si O O O Si Si O O O Si O Si O O Si Si O O Hf Hf O O Hf O Hf O O O O Hf Hf O Hf O Hf O O Hf O O O O O Hf O Hf O O O O Hf O O O O Hf O O Hf O O Hf Hf O O Hf O Hf Hf O Hf O O O Hf O O O Hf O O O O O O Hf Hf O O Al O Sn O Sn Sn Sn O Sn O Sn O Al O O O O O O O O O", "tags": "01010000111111011111110110011001001011101000011110000010000101001101001012122112212112211222111221112121111122121111221112221212122122122212122211111111111111111111111", "positions_angstrom": [[3.743, 9.258, 7.187], [4.382, 0.914, 10.763], [0.996, 9.025, 6.345], [3.714, 3.175, 10.986], [5.669, 6.847, 7.353], [3.729, 0.395, 7.4], [1.188, 6.043, 6.026], [9.689, 3.949, 5.795], [8.274, 9.163, 12.442], [2.367, 6.514, 14.73], [2.889, 6.26, 11.692], [8.727, 1.323, 9.221], [1.139, 7.414, 9.964], [3.634, 1.827, 11.959], [6.398, 7.084, 8.778], [8.079, 4.883, 16.473], [7.634, 4.749, 20.064], [9.21, 6.06, 16.395], [0.242, 4.735, 9.928], [8.905, 0.169, 10.338], [10.549, 5.6, 15.612], [4.46, 2.022, 13.291], [3.985, 4.706, 6.147], [6.81, 2.631, 14.429], [3.258, 3.681, 16.293], [5.349, 4.508, 5.222], [6.988, 3.467, 7.055], [8.783, 2.757, 9.974], [2.424, 9.223, 12.898], [10.188, 5.199, 8.46], [9.614, 4.097, 7.422], [2.165, 1.231, 12.227], [8.946, 6.193, 8.745], [3.477, 3.138, 6.386], [0.899, 4.936, 13.06], [4.702, 2.614, 8.468], [8.132, 2.674, 13.379], [8.493, 7.561, 12.252], [4.803, 2.345, 10.052], [4.295, 1.884, 7.083], [7.559, 3.53, 10.692], [2.595, 9.152, 6.038], [4.532, 5.652, 7.398], [8.241, 4.316, 5.089], [0.747, 9.041, 7.956], [6.282, 2.585, 10.629], [1.275, 5.226, 14.56], [7.782, 7.245, 10.865], [10.018, 7.091, 12.281], [8.18, 1.117, 6.051], [0.695, 7.567, 5.679], [9.844, 1.242, 8.06], [0.072, 10.287, 5.857], [0.232, 5.026, 5.208], [1.722, 9.904, 10.341], [2.716, 5.594, 5.622], [6.854, 4.629, 5.904], [5.634, 1.477, 6.271], [7.288, 1.22, 8.462], [7.968, 3.8, 12.248], [9.772, 1.103, 6.409], [9.032, -0.01, 11.944], [5.046, 8.304, 6.85], [3.22, 8.6, 8.58], [7.116, 4.889, 10.002], [7.586, 6.358, 9.565], [6.85, 6.189, 6.414], [1.708, 8.696, 9.234], [0.929, 5.877, 7.637], [10.278, 2.436, 5.611], [1.599, 10.254, 11.905], [7.044, 1.832, 6.966], [4.786, 7.504, 14.342], [3.759, 3.079, 21.883], [6.088, 1.4, 18.535], [2.51, 6.571, 23.469], [6.614, 4.826, 23.893], [4.935, 4.94, 20.227], [3.36, 10.232, 19.812], [1.364, 4.822, 23.895], [2.511, 3.073, 23.469], [4.825, 1.295, 20.262], [9.009, 3.073, 21.883], [7.262, 9.981, 18.132], [7.582, 1.295, 19.92], [10.422, 8.321, 22.365], [7.761, 3.074, 23.47], [4.688, 6.622, 18.261], [3.495, 3.112, 19.768], [1.366, 8.322, 23.889], [5.173, 8.325, 22.365], [6.288, 10.075, 22.079], [2.345, 4.792, 20.095], [6.201, 4.825, 18.624], [2.754, 8.547, 16.705], [1.366, 1.324, 23.892], [9.008, 6.577, 21.882], [10.083, 1.238, 20.11], [4.797, 10.446, 15.073], [6.124, 8.255, 18.557], [3.807, 4.827, 23.841], [8.716, 6.549, 19.806], [1.036, 6.57, 22.079], [4.266, 4.968, 16.313], [4.883, 8.422, 20.17], [2.376, 8.291, 19.991], [8.744, 10.037, 19.75], [10.199, 8.159, 20.13], [1.039, 3.074, 22.079], [3.757, 10.073, 21.881], [9.949, 9.762, 18.122], [10.423, 4.822, 22.366], [4.088, 2.326, 16.012], [5.003, 3.114, 18.435], [0.541, 1.139, 17.984], [9.873, 6.256, 17.988], [9.058, 1.327, 23.841], [2.51, 10.072, 23.466], [3.96, 6.975, 16.182], [0.065, 10.311, 12.386], [10.33, 3.168, 18.291], [10.424, 1.324, 22.365], [6.615, 1.324, 23.894], [7.759, 6.574, 23.468], [8.844, 3.014, 19.765], [3.808, 8.324, 23.84], [1.002, 8.324, 18.482], [3.807, 1.326, 23.834], [7.638, 8.345, 20.045], [9.055, 4.825, 23.838], [5.173, 4.825, 22.366], [10.145, 4.883, 20.216], [9.058, 8.324, 23.841], [9.007, 10.075, 21.884], [3.428, 6.566, 19.818], [6.287, 3.074, 22.08], [3.758, 6.574, 21.882], [6.616, 8.327, 23.892], [2.299, 1.576, 19.659], [1.034, 10.073, 22.079], [7.708, 9.845, 15.072], [5.175, 1.324, 22.363], [7.761, 10.074, 23.47], [6.287, 6.576, 22.078], [1.98, 6.486, 18.185], [5.258, 1.662, 14.766], [2.037, 3.979, 15.279], [0.948, 4.804, 18.572], [7.216, 6.574, 18.417], [6.96, 8.082, 14.88], [8.122, 2.918, 16.129], [0.893, 5.989, 11.304], [2.502, 3.623, 17.801], [3.351, -0.027, 16.321], [9.186, 1.309, 16.901], [3.236, 7.479, 13.091], [1.68, 0.989, 16.421], [7.913, 0.095, 16.556], [1.823, 10.095, 18.524], [6.625, 1.405, 16.537], [8.347, 1.246, 12.692], [7.462, 3.135, 18.194], [9.255, 3.02, 14.509], [7.559, 6.928, 13.453], [4.538, 10.393, 18.114], [8.541, 7.45, 16.054], [5.77, 7.986, 16.527]]}, "run_times": ["melt and quench of 2 cells with the learned potential PET-MAD, 64 runs (167 atoms): 3,048 to 6,376 s each on 4 vCPUs (AMD EPYC, Intel Xeon).", "r²SCAN relaxation, 128 runs (167 atoms): 121 to 1,069 s each on 16 vCPUs (AMD EPYC, Intel Xeon).", "HSE06 single point, 2 runs (167 atoms): 649 to 962 s each on 16 vCPUs (Intel Xeon)."]}